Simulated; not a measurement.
{"formula": "Rb2KSbSe4", "space_group": "I-42m", "property": "Mössbauer parameters", "of": {"nucleus": "121Sb"}, "method": {"name": "r²SCAN+rVV10", "program": "dft", "known_error": "In our tests its isomer shifts missed 16 measured ones by 0.5 mm/s on average, and its quadrupole couplings missed 83 measured ones of various elements, three of them Sb's, by 10% in the median."}, "notes": ["The parameters are for atoms at rest. Velocities are for the γ ray of 37.13 keV. The coupling is eQVzz, for the ground level's tabulated quadrupole moment Q of −543 mb (Stone, IAEA, INDC(NDS)-0833, 2021).", "The isomer shift is against InSb, from the density at the nucleus by a straight line that is fitted to the measured shifts of 16 sites. In our tests that line put InSb itself at +0.47 mm/s, and not at zero. How well it ranks similar crystals hasn't been tested.", "Spin–orbit coupling is left out, which can move the gradients at and beside Sb. In our tests it moved some heavy elements' by next to nothing, and Bi's in Bi₂Se₃ by over half.", "The remaining notes are on the crystal's structure and ground state.", "The gap in r²SCAN+rVV10 is typically 20 to 30% too narrow, by our tests."], "values": {"sites": {"Sb": {"isomer_shift_mm_per_s": 1.64, "quadrupole_coupling_mm_per_s": 0.09, "Vzz_1e21_V_per_m2": -0.21, "asymmetry": 0, "Vzz_axis": "along c"}}}, "structure": {"cell": {"a": 8.217, "c": 7.946}, "sites": [["Rb", "4c", 0, 0.5, 0], ["K", "2a", 0, 0, 0], ["Sb", "2b", 0, 0, 0.5], ["Se", "8i", 0.175, 0.175, 0.3157]], "relaxed_in": "r²SCAN+rVV10", "starting_structure": "a calculated one from the Alexandria database"}, "ground_state": {"method": "r²SCAN+rVV10", "program": "dft", "energy_above_hull_meV_per_atom": 8, "magnetic_order": "none"}, "notes_on_the_results": {"notes": ["By Löwdin's projections, Sb's valence shell holds 1.43 s and 2.64 p electrons, of which the p orbital along the axis of Vzz holds 0.88 electrons, and the two across it 0.88 each on average. These counts move charge from anions to cations, so they compare only between sites with like neighbours, and to about 0.03 electron. In our tests an imbalance of under 0.2 electron followed the gradient poorly. In a few test crystals an s electron was worth about −19 mm/s of shift, and a p electron +1."]}, "run_times": {"this_property": ["r²SCAN+rVV10 single point with electric field gradients (8 atoms, 192 k-points): 28 s on 4 vCPUs (Intel Xeon).", "r²SCAN+rVV10 single point (8 atoms, 192 k-points): 41 s on 4 vCPUs (Intel Xeon).", "Together these used 4.6 vCPU-minutes."]}}